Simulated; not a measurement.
{"formula": "C8H7NO3", "space_group": "Pc", "property": "Bader charges", "method": {"name": "r²SCAN+rVV10, with Bader's analysis of the density", "program": "our DFT code", "known_error": "In our tests on over 100 crystals, our DFT code's and VASP's mean charges of an element differed by 0.01 e in the median, and by about 0.3 e at most, in perchlorates, where our DFT code's match a calculation with all the electrons."}, "notes": ["Sites are numbered by element in the order of the structure's list, and are given only where an element's atoms differ by 0.05 e or more.", "A Bader charge is not an oxidation state: in a salt it's usually smaller, and in an alloy it also counts how the atoms share the space.", "Our own script averages the atoms' charges, and gives any maximum of the density on a bond between two like atoms of a non-metal or metalloid to those atoms.", "The remaining notes are on the crystal's structure and ground state.", "In a crystal of molecules, the gap in r²SCAN+rVV10 was typically 35 to 45% narrower than by G₀W₀ in our tests."], "values": {"mean_charges_e": {"C": 0.43, "H": 0.23, "O": -1.25, "N": -1.36}, "charges_of_unlike_sites_e": {"C1": 1.65, "C2": 0.0, "C3": -0.02, "C4": -0.02, "C5": -0.01, "C6": -0.01, "C7": 0.38, "C8": 1.52, "H1": 0.09, "H2": 0.08, "H3": 0.1, "H4": 0.09, "H5": 0.5, "H6": 0.12, "H7": 0.65}, "mean_basin_volumes_Å3": {"C": 9.0, "H": 4.9, "O": 16.8, "N": 13.3}}, "structure": {"cell": {"a": 8.115, "b": 3.671, "c": 11.431, "beta": 89.7}, "sites": [["C", "2a", 0, 0.0373, 0], ["C", "2a", 0.1656, 0.1531, 0.0368], ["C", "2a", 0.2172, 0.0759, 0.1503], ["C", "2a", 0.2745, 0.3252, 0.9594], ["C", "2a", 0.375, 0.1617, 0.1866], ["C", "2a", 0.4326, 0.4101, 0.9942], ["C", "2a", 0.4841, 0.3278, 0.1078], ["C", "2a", 0.7363, 0.3211, 0.2283], ["H", "2a", 0.132, 0.0559, 0.7101], ["H", "2a", 0.2348, 0.3911, 0.8715], ["H", "2a", 0.4148, 0.0969, 0.2742], ["H", "2a", 0.5176, 0.4576, 0.4342], ["H", "2a", 0.7085, 0.4144, 0.5792], ["H", "2a", 0.8613, 0.4331, 0.2247], ["H", "2a", 0.8487, -0.0305, 0.3713], ["O", "2a", 0.69, 0.1196, 0.309], ["O", "2a", 0.9075, 0.1413, 0.563], ["O", "2a", 0.96, 0.1365, 0.8926], ["N", "2a", 0.6451, 0.4254, 0.1368]], "relaxed_in": "r²SCAN+rVV10", "starting_structure": "a measured one from the Crystallography Open Database"}, "ground_state": {"method": "r²SCAN+rVV10", "program": "our DFT code", "energy_above_hull_meV_per_atom": 175, "magnetic_order": "none"}, "notes_on_the_results": {"notes": ["The remaining notes are on the crystal's structure and ground state.", "Its volume ends 7% smaller than in the measured structure from which it began. The calculation leaves out thermal and zero-point expansion."]}, "run_times": {"this_property": ["Our DFT code, r²SCAN+rVV10 single point with Bader charges (38 atoms, 120 k-points): 22 s on 16 vCPUs (AMD EPYC)."]}}